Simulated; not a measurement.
{"formula": "Au3Sb2F18", "space_group": "P2_1/c", "property": "band gap and magnetic moments under pressure", "method": {"name": "r²SCAN+rVV10, from cells of slightly less and more volume with the shape and atoms relaxed, at 0 K", "program": "dft", "known_error": "In our tests of r²SCAN on nine mostly stiff crystals without moments, the gap's dE/d ln V was on average 1.0 eV from the measured one and its dE/dP 7 meV per GPa, though a soft crystal's error per GPa can be many times that, and those tests say nothing of a magnet's slopes."}, "notes": ["Its molecules, chains or layers are only weakly bound to one another, so the modulus, and any slope per GPa, is rough.", "The slopes leave out spin–orbit coupling, which can change them.", "The remaining notes are on the crystal's structure and ground state.", "Without a U, the gap in r²SCAN+rVV10 of a compound with moments on an open d shell can be several times too narrow.", "With spin–orbit coupling a gap in r²SCAN+rVV10 is usually too narrow, so it needn't be nearer the real one than the gap without.", "r²SCAN+rVV10 can choose the wrong magnetic order, or give one to a crystal that really has none."], "caution": "Some of these results are doubtful; see the notes after them.", "structure": {"cell": {"a": 8.92, "b": 8.259, "c": 9.892, "beta": 118.49}, "sites": [["Au", "2a", 0, 0, 0], ["Au", "4e", 0.1706, 0.1696, 0.3672], ["Sb", "4e", 0.3638, 0.6247, 0.2259], ["F", "4e", 0.0948, 0.2107, 0.6836], ["F", "4e", 0.1393, 0.5241, 0.7435], ["F", "4e", 0.1674, 0.6296, 0.2518], ["F", "4e", 0.1972, 0.1324, 0.9859], ["F", "4e", 0.225, 0.03, 0.5497], ["F", "4e", 0.2588, 0.7151, 0.5737], ["F", "4e", 0.4356, 0.0609, 0.8481], ["F", "4e", 0.4588, 0.1026, 0.3233], ["F", "4e", 0.4819, 0.728, 0.8856]], "relaxed_in": "r²SCAN+rVV10", "starting_structure": "a measured one from the Crystallography Open Database"}, "values": {"gap_slope_with_pressure_meV_per_GPa": 13.7, "gap_slope_with_log_volume_eV": -0.39, "least_direct_gap_slope_with_log_volume_eV": -0.42, "log_moment_slope_with_log_volume": null, "hydrostatic_bulk_modulus_GPa": 28.8}, "ground_state": {"method": "r²SCAN+rVV10", "program": "dft", "energy_above_hull_meV_per_atom": 0, "band_gap_eV": 1.19, "band_gap_with_spin_orbit_eV": 1.02, "magnetic_order": "antiferromagnetic"}, "notes_on_the_results": {"notes": ["With 2% less and more volume (steps of 0.02 in ln V), and the shape and atoms relaxed, in the same magnetic order, the pressure changes by +0.63 and −0.52 GPa, which is a bulk modulus of 28.8 GPa. Each 1% of volume changes a by 0.39%, b by 0.40% and c by 0.37%, and the angles too.", "The r²SCAN+rVV10 gap changes by +8 meV when squeezed and by −8 meV when stretched, so dE/d ln V is −0.39 eV and dE/dP is 13.7 meV per GPa.", "The least direct gap changes by +8 meV when squeezed and by −9 meV when stretched, so its dE/d ln V is −0.42 eV and its dE/dP is 14.6 meV per GPa.", "The moments are too weak for a slope, at 0.048 μB per atom. From the squeezed cell to the stretched one, the integral of the spin density's size is 0.048, 0.048 and 0.048 μB per atom.", "A slope of under 1 eV in the volume is within the method's error, so even its sign is unsure.", "The remaining notes are on the crystal's structure and ground state.", "The ground state's band edges weren't searched for again with spin–orbit coupling, so its gap with that may be too wide."]}, "run_times": {"this_property": ["r²SCAN+rVV10 relaxation in a fixed cell, 9 runs (46 atoms, 72 k-points, spin-polarised): from 3.2 min (5 steps) to 5.5 min (7 steps) on 16 vCPUs (AMD EPYC), summing to 40 min.", "r²SCAN+rVV10 single point with band energies, 3 runs (46 atoms, 72 k-points, spin-polarised): from 1.8 min (bands at 69 k-points) to 2.1 min (bands at 68 k-points) on 16 vCPUs (AMD EPYC), summing to 5.8 min.", "Together these used 12 vCPU-hours."]}}